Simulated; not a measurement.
{"formula": "ZnInAlSe4", "space_group": "I-4", "property": "infrared spectrum", "method": {"name": "r²SCAN+rVV10, from the harmonic vibrations at Γ and the Born charges, with the response to a field in r²SCAN", "program": "dft", "known_error": "In our tests of r²SCAN on 200 measured infrared and Raman lines of 41 crystals, half of the frequencies were within 1.6% and nine in ten within 7%, soft ones worst, but no intensity was compared with a measurement."}, "notes": ["By symmetry, the optical modes are 3A, seen in Raman spectra alone; and 5B + 5E, seen in both Raman and infrared spectra.", "Only a few kinds of bond are examined in naming a mode's motion, so it may also stretch others.", "The lines are at their harmonic, transverse frequencies. Stability away from Γ wasn't calculated. Intensities are areas, averaged over directions and for a mole of the formula as it's written. A relative one has the largest as 100, and is null where symmetry forbids the line. Brackets give the direction of the field that is absorbed. Only the main shares of the kinetic energy are given.", "The remaining notes are on the crystal's structure and ground state.", "The gap in r²SCAN+rVV10 is typically 20 to 30% too narrow, by our tests."], "structure": {"cell": {"a": 5.599, "c": 11.249}, "sites": [["Zn", "2a", 0, 0, 0], ["In", "2c", 0, 0.5, 0.25], ["Al", "2d", 0, 0.5, 0.75], ["Se", "8g", 0.2208, 0.2523, 0.6148]], "relaxed_in": "r²SCAN+rVV10", "starting_structure": "a calculated one from the Alexandria database"}, "values": {"infrared_active_lines": 10, "strongest_line_cm-1": 335, "its_intensity_km_per_mol": 681, "total_intensity_km_per_mol": 1642, "highest_polar_longitudinal_frequency_cm-1": 401, "lines": [{"frequency_cm-1": 71, "symmetry": "E (⊥ c)", "relative_intensity": 3, "raman_active": true, "kinetic_energy": "Se 50%, In 31%, Zn 18%"}, {"frequency_cm-1": 88, "symmetry": "B (∥ c)", "relative_intensity": 1, "raman_active": true, "kinetic_energy": "Se 45%, In 42%"}, {"frequency_cm-1": 104, "symmetry": "B (∥ c)", "relative_intensity": 6, "raman_active": true, "kinetic_energy": "Se 53%, Zn 47%"}, {"frequency_cm-1": 113, "symmetry": "E (⊥ c)", "relative_intensity": 1, "raman_active": true, "kinetic_energy": "Se 70%"}, {"frequency_cm-1": 136, "symmetry": "A", "relative_intensity": null, "raman_active": true, "kinetic_energy": "Se 100%"}, {"frequency_cm-1": 191, "symmetry": "A", "relative_intensity": null, "raman_active": true, "kinetic_energy": "Se 100%"}, {"frequency_cm-1": 191, "symmetry": "B (∥ c)", "relative_intensity": 18, "raman_active": true, "kinetic_energy": "Se 61%, Zn 39%", "motion": "stretches Zn–Se"}, {"frequency_cm-1": 200, "symmetry": "E (⊥ c)", "relative_intensity": 58, "raman_active": true, "kinetic_energy": "Se 47%, In 34%, Zn 18%"}, {"frequency_cm-1": 202, "symmetry": "A", "relative_intensity": null, "raman_active": true, "kinetic_energy": "Se 100%"}, {"frequency_cm-1": 211, "symmetry": "E (⊥ c)", "relative_intensity": 11, "raman_active": true, "kinetic_energy": "Se 57%, Zn 36%", "motion": "stretches Zn–Se"}, {"frequency_cm-1": 224, "symmetry": "B (∥ c)", "relative_intensity": 8, "raman_active": true, "kinetic_energy": "Se 65%, In 34%"}, {"frequency_cm-1": 335, "symmetry": "E (⊥ c)", "relative_intensity": 100, "raman_active": true, "kinetic_energy": "Al 83%, Se 16%", "motion": "stretches Al–Se"}, {"frequency_cm-1": 386, "symmetry": "B (∥ c)", "relative_intensity": 36, "raman_active": true, "kinetic_energy": "Al 83%, Se 15%", "motion": "stretches Al–Se"}]}, "ground_state": {"method": "r²SCAN+rVV10", "program": "dft", "energy_above_hull_meV_per_atom": 1, "magnetic_order": "none"}, "notes_on_the_results": {"notes": ["The Born charges, as means over directions and each element's atoms, are 2.04 for Zn, 2.82 for In, 2.49 for Al and −1.84 for Se. A line's dipole needn't follow from the mean Born charges, since their principal values run from −2.45 to −1.01 for Se."]}, "run_times": {"this_property": ["r²SCAN+rVV10 finite-difference Γ-point phonons with their ground state (7 atoms, 75 k-points): 42 s on 16 vCPUs (Intel Xeon).", "r²SCAN DFPT permittivity and Born charges with their ground state (7 atoms, 75 k-points, further k-points of its own for the field's response): 23 s on 16 vCPUs (Intel Xeon).", "Together these used 17 vCPU-minutes."]}}